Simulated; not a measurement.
{"formula": "KBa2V2F11", "space_group": "C2/m", "property": "effective masses", "method": {"name": "r²SCAN+U without spin–orbit coupling or phonons, as the bare bands' conductivity masses, averaged over each edge's carriers at 300 K", "program": "The DFT code and BoltzTraP2 26.3.1"}, "notes": ["A carrier's mass is the harmonic mean over directions.", "The distance to the next band is the least at one k-point, among the states within 0.1 eV of the edge.", "The moments are held in their order, which a real crystal may have lost at 300 K. Another order, even of nearly the same energy, can halve or double a heavy mass.", "Values are capped at 50 mₑ. A heavier mass is only rough, and the interpolation's noise can make it far too light.", "These masses can depend strongly on the U, and with the same U two codes differed by a quarter in one of our tests. Real carriers in such a crystal may hop as small polarons, which are left out.", "Coordinates of k are in the reciprocal axes of the conventional cell.", "The remaining notes are on the crystal's structure and ground state.", "In our tests on five chlorides and bromides, the gap in r²SCAN with a U was up to 1.5 eV too narrow. We have tested no fluoride, whose gap may be several eV too narrow.", "r²SCAN+U can choose the wrong magnetic order, or give one to a crystal that really has none.", "With a U, an order of the d orbitals can distort a crystal far more than it really does."], "caution": "Some of these results are doubtful; see the notes after them.", "structure": {"cell": {"a": 16.687, "b": 5.813, "c": 5.842, "beta": 108.68}, "sites": [["K", "2a", 0, 0, 0], ["Ba", "4i", 0.2503, 0, 0.7537], ["V", "4i", 0.3779, 0, 0.3672], ["F", "2d", 0, 0.5, 0.5], ["F", "4i", 0.2524, 0, 0.2348], ["F", "8j", 0.1265, 0.2661, 0.8674], ["F", "8j", 0.135, 0.2684, 0.4118]], "relaxed_in": "r²SCAN+U (U = 1 eV on V)", "starting_structure": "a calculated one, made by putting other elements into a structure from the Materials Project or the Crystallography Open Database and relaxing it with the learned potential PET-OMat"}, "values": {"electron_mass_mₑ": 25, "electron_masses_by_direction_mₑ": {"along b": 16, "along c": 18, "normal to the bc plane": "over 50"}, "electron_density_of_states_mass_mₑ": 15, "effective_density_of_conduction_states_at_300_K_per_cm3": 1.5e+21, "conduction_bottom_at": "Γ", "distance_to_the_next_conduction_band_of_its_spin_eV": 1.23, "hole_mass_mₑ": "over 50", "hole_masses_by_direction_mₑ": {"along b": "over 50", "at 2° from the normal to the ab plane": "over 50", "at 2° from a": "over 50"}, "hole_density_of_states_mass_mₑ": 50, "effective_density_of_valence_states_at_300_K_per_cm3": 8.9e+21, "valence_top_at": "zone-boundary point k = (1, 0, 0)", "distance_to_the_next_valence_band_of_its_spin_eV": 0.0}, "ground_state": {"method": "r²SCAN+U", "program": "dft", "energy_above_hull_meV_per_atom": 34, "magnetic_order": "antiferromagnetic"}, "notes_on_the_results": {"notes": ["The conduction band comes within 0.02 eV of its bottom at the zone-boundary point k = (1, 0, 0) too.", "Electrons, whose edge lies at Γ: 15.8 mₑ along b, 18.3 along c and over 100000 normal to the bc plane, with a harmonic mean of 25.5. Their band comes within 0.02 eV of that edge at the zone-boundary point k = (1, 0, 0), where the gap counts as direct. Their density-of-states mass, with all bands and valleys, is 15.2 mₑ. At the edge's own wavevector, the next band of its spin lies 1.23 eV higher. Among the states within 0.1 eV of the edge, that vertical distance is no smaller.", "Holes, whose edge lies at the zone-boundary point k = (1, 0, 0): 360 mₑ along b, 410 at 2° from the normal to the ab plane and 450 at 2° from a, with a harmonic mean of 400. Their density-of-states mass, with all bands and valleys, is 50.0 mₑ. Two bands of one spin meet at the edge, to within 5 meV.", "HSE06 puts the valence top at zone-boundary point k = (0.5, 0.5, −0.5), so the holes' masses may differ from these.", "The gap of these bands, 1.81 eV, is well under HSE06's, 3.64, but HSE06 can overstate the gaps of such compounds, so either may be the nearer.", "A check of the slopes at some points suggests that the interpolation makes the holes about 8% too heavy.", "The remaining notes are on the crystal's structure and ground state.", "The crystal's relaxation began in space group I4/mmm with 16 atoms in the primitive cell, and didn't keep that symmetry."], "on_the_method": {"known_error": "We have no test on magnets or on bands as narrow as its electrons' and holes', whose masses depend strongly on the functional and the U, and whose real carriers often hop as small polarons."}}, "run_times": {"this_property": ["r²SCAN+U single point with band energies, 5 runs (16 atoms, 147 k-points, spin-polarised): from 24 s (bands at 32 k-points) to 2.1 min (bands at 320 k-points) on 16 vCPUs, summing to 5.2 min.", "BoltzTraP2, band interpolation and Boltzmann transport (16 atoms, 6 bands, 58 irreducible k-points): 4 s on 4 vCPUs (AMD EPYC).", "Together these used 83 vCPU-minutes."]}}